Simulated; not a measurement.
{"formula": "Li2NdGdF8", "space_group": "I-4", "property": "band gap", "method": {"name": "HSE06, without phonons or spin–orbit coupling", "program": "our DFT code"}, "notes": ["Real 4f levels can lie within the gap, and absorb light below it.", "HSE06 with spin–orbit coupling isn't set up here for magnets.", "The remaining notes are on the crystal's structure and ground state.", "Nd is calculated as trivalent, with its 4f electrons held in the core, so their moment and levels are left out. Its PAW file is pslibrary's, regenerated with an added f projector that was set by agreement with VASP.", "r²SCAN can choose the wrong magnetic order, or give one to a crystal that really has none."], "caution": "The crystal's structure or ground state is in some doubt; see the notes after the results.", "values": {"band_gap_eV": 9.96, "gap_type": "direct", "valence_top_at": "Γ", "conduction_bottom_at": "Γ", "least_direct_gap_eV": 9.96, "band_gap_with_spin_orbit_eV": null}, "structure": {"cell": {"a": 5.237, "c": 11.123}, "sites": [["Li", "2a", 0, 0, 0], ["Li", "2c", 0, 0.5, 0.25], ["Nd", "2b", 0, 0, 0.5], ["Gd", "2d", 0, 0.5, 0.75], ["F", "8g", 0.1528, 0.2771, 0.9181], ["F", "8g", 0.1616, 0.7775, 0.3281]], "relaxed_in": "r²SCAN", "starting_structure": "a calculated one from the Alexandria database"}, "ground_state": {"method": "r²SCAN", "program": "our DFT code", "energy_above_hull_meV_per_atom": 16, "band_gap_eV": 6.59, "magnetic_order_without_the_4f_moments_of_Nd": "ferromagnetic", "kind_of_order_is_decided_in_this_method": false}, "notes_on_the_results": {"notes": ["Both edges belong to the majority spin.", "The remaining notes are on the crystal's structure and ground state.", "The magnetic order is undecided, since the lowest states are too close to rank with confidence."], "on_the_method": {"known_error": "In our tests on 19 halides to which it gave over 6 eV, HSE06 was 2 eV narrower than the measured gap on average."}}, "run_times": {"this_property": ["Our DFT code, HSE06 single point with band energies (12 atoms, 32 k-points, bands at 4 k-points, spin-polarised): 47 s on 16 vCPUs (AMD EPYC)."]}}